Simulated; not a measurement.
{"formula": "Y2SiI2", "space_group": "P-3m1", "property": "band gap", "method": {"name": "HSE06, without phonons or spin–orbit coupling, but for the values that name the coupling", "program": "dft", "known_error": "In our tests on 27 semiconductors to which it gave under 1 eV, HSE06 missed the measured gap by 0.2 eV on average."}, "notes": ["The change that spin–orbit coupling makes to the gap is from HSE06 made self-consistent with it.", "In our tests on 16 gaps under 4 eV, HSE06 with the coupling was 0.2 eV narrower than measured on average, and it can be 1 eV narrower in an ionic crystal."], "values": {"band_gap_eV": 0.42, "gap_type": "indirect", "valence_top_at": "Γ", "conduction_bottom_at": "M", "least_direct_gap_eV": 0.88, "least_direct_gap_at": "M", "band_gap_with_spin_orbit_eV": 0.33, "least_direct_gap_with_spin_orbit_eV": 0.88}, "structure": {"cell": {"a": 4.203, "c": 10.602}, "sites": [["Y", "2d", "1/3", "2/3", 0.1464], ["Si", "1a", 0, 0, 0], ["I", "2d", "1/3", "2/3", 0.6644]], "relaxed_in": "r²SCAN+rVV10", "starting_structure": "a calculated one from the Alexandria database"}, "ground_state": {"method": "r²SCAN+rVV10", "program": "dft", "energy_above_hull_meV_per_atom": 0, "band_gap_eV": 0.21, "band_gap_with_spin_orbit_eV": 0.13, "magnetic_order": "none"}, "run_times": {"this_property": ["HSE06 single point with band energies, 2 runs (5 atoms, 144 k-points): 12 s (bands at 2 k-points) and 12 s (bands at 6 k-points) on 16 vCPUs (AMD EPYC).", "HSE06 single point (5 atoms, 36 k-points): 5 s on 16 vCPUs (Intel Xeon).", "HSE06+SOC single point (5 atoms, 36 k-points): 30 s on 16 vCPUs (Intel Xeon).", "Together these used 16 vCPU-minutes."]}}